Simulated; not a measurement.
{"material": "amorphous Al₃O₃N", "defect": "interstitial Na", "method": "These results are calculated by density functional theory, in the hybrid HSE06 unless a key names another functional. The film is modelled by 6 periodic cells, with no surface, which were chosen from 12 for a low energy and a wide gap. First the learned potential PET-MAD-S 1.6 quenched them from the melt at about 60 K/ps, with springs to keep hot anions from pairing. r²SCAN then aged each by keeping whichever of over 100 local disturbances lowered it, and r²SCAN+rVV10 relaxed it to zero stress. Plain r²SCAN then relaxed its atoms once more. Each site is a random hollow of a cell. The film only relaxes about the defect, and isn't melted or annealed with it, so an impurity that was there during growth may be bonded otherwise. The search can move the defect by a bond or more, and to another place at each charge. Our plane-wave PAW DFT code relaxed each charge at fixed volume and spin, first in r²SCAN (500 eV) from distorted starts and from the neighbouring charges' structures, and then in HSE06 (450 eV) from the best of those, at the k-point (¼, ¼, ¼), with Γ too for the band edges. Spin–orbit coupling and zero-point motion are left out. Charged cells have Kumagai and Oba's correction, and vertical levels that of Gake et al., both in our own code, with the film's dielectric constants from perturbation theory in r²SCAN, at Γ in one to three of its cells.", "known_error": "In our tests, mostly on vacancies, H and main-group guests in oxides and nitrides, a site's thermodynamic level in HSE06 moved by 0.05 eV in VASP at the same structures (root mean square), by 0.2 in a cell four times as large, and by 0.2 with 60% more starts, which moved a mean of six sites by 0.1. Most hardly moved, and a few by 1 eV or more. Those starts moved HSE06's vertical levels by 0.4 eV, and formation energies in both HSE06 and r²SCAN by 0.2, apart from two sites in Si₃N₄. Where we compared them, HSE06's gaps of such cells lay from about 1.5 eV under measured ones (SiO₂ and AlN) to about 1 over (Nb₂O₅), so whether a level near an edge is in a real film's gap isn't settled.", "check_against_measurements": "We found no measured level of an identified defect in an amorphous nitride. In HSE06, eleven vertical levels in amorphous oxides were 0.9 eV from measured absorption, photoemission and detrapping energies (root mean square), which misses our bar of 0.6, though an absorption also has the attraction that these leave out. The error in a change was 1.2 eV, against 2.1 for predicting none. HSE06's thermodynamic levels in two silicate glasses failed against redox potentials in melts: under 80% of pairs were in order, and changes were worse than predicting none. A melt compensates each charge and these cells don't, and the errors follow the defect's charge, by about 1 eV for each unit.", "definitions": "A level is the Fermi level at which two relaxed charges are equal in energy, whatever barrier lies between them. A vertical level keeps the atoms of its first charge, and has no attraction between electron and hole. Each method's edges are its own highest filled and lowest empty levels of the same cell with nothing added. They can be tail states, and they and the film's own traps can lie on the miscoordinated atoms that a fast quench leaves. U is the level at which a charge gains an electron less that at which it loses one. It is given only at sites where every carrier is on or beside the defect, and the spin on the Na changes in both steps with no bond between anions made or broken, so its mean needn't be the difference of the mean levels. A carrier counts as spread if under about half of it lies in a sphere of 15 atoms' volume. So small a cell can't hold a shallow, hydrogen-like state. A state with no unpaired electron is spin-restricted. Each method has its own state of each charge, which is the lowest that it found, except that one with a spread carrier has to be 0.7 eV lower to count, and one with a carrier trapped elsewhere 0.5 eV. Charges that weren't tried can be lower, as the film itself can trap further carriers. A bond is any contact within 0.45 Å of the covalent radii's sum that no third atom bridges at over 80°. Formation energies have the Fermi level at the method's own valence edge, and exchange atoms with bcc Na. They leave out what the glass itself gained, where undoing the defect shows a gain. If the Na held all the change, its formal valence would be the charge. An atom's spin or share is that in its Voronoi cell.", "charges_tried": ["+1", "0"], "site": "2 of 6", "place_angstrom": [0.38, 3.15, 1.07], "the_host_cells_atoms_by_number_of_bonds_in_r2scan": {"Al": {"4": 33, "5": 14, "6": 1}, "N": {"4": 16}, "O": {"2": 1, "3": 46, "4": 1}}, "structure_before_relaxing_made_from_the_r2scan_host": {"lattice_angstrom": [[10.83, -0.021, -0.147], [-0.018, 10.621, 0.015], [-0.146, 0.015, 10.441]], "positions_angstrom": {"Al1": [10.69, 5.09, 6.1], "Al2": [5.33, 10.4, 3.78], "Al3": [3.83, 0.73, 1.38], "Al4": [0.95, 2.64, 6.53], "Al5": [10.08, 8.61, 6.7], "Al6": [8.13, 3.46, 7.27], "Al7": [7.91, 5.09, 4.01], "Al8": [6.47, 2.72, 2.48], "Al9": [2.58, 6.71, 5.22], "Al10": [0.28, -0.1, 8.35], "Al11": [0.52, 5.83, 0.44], "Al12": [1.4, 1.16, 0.45], "Al13": [2.4, 9.8, 6.02], "Al14": [5.52, 9.74, 6.76], "Al15": [6.26, 5.84, 8.37], "Al16": [10.57, 10.01, 4.4], "Al17": [7.61, 9.39, 5.25], "Al18": [5.13, 4.28, 5.08], "Al19": [6.81, 8.02, 2.64], "Al20": [9.78, 3.62, 1.84], "Al21": [5.9, 6.08, 0.78], "Al22": [2.0, 3.89, 9.03], "Al23": [5.61, 6.8, 5.37], "Al24": [7.56, 3.8, 10.16], "Al25": [9.07, 10.27, 0.11], "Al26": [6.55, 1.73, 5.51], "Al27": [9.34, 2.59, 4.32], "Al28": [3.84, 0.28, 8.81], "Al29": [3.45, 6.28, -0.08], "Al30": [4.07, 6.45, 3.14], "Al31": [4.03, 7.61, 7.81], "Al32": [8.48, 0.0, 2.88], "Al33": [1.47, 7.63, 7.89], "Al34": [8.14, 0.36, 7.85], "Al35": [9.42, 7.2, 4.07], "Al36": [9.36, 6.21, 8.26], "Al37": [2.45, 9.14, 3.05], "Al38": [1.61, 2.55, 3.37], "Al39": [6.6, 0.96, -0.03], "Al40": [2.16, 9.0, 0.1], "Al41": [8.26, 7.08, 0.03], "Al42": [3.68, 1.49, 5.9], "Al43": [1.11, 5.94, 3.24], "Al44": [5.14, 3.01, 8.13], "Al45": [5.31, 8.86, -0.07], "Al46": [10.78, 8.47, 1.59], "Al47": [10.2, 2.21, 9.25], "Al48": [3.98, 3.88, 2.24], "N49": [4.31, 5.56, 1.53], "N50": [4.08, 5.74, 4.91], "N51": [10.48, 0.5, 9.99], "N52": [4.77, 9.23, 8.45], "N53": [2.74, 0.24, 10.27], "N54": [6.61, 7.81, 0.82], "N55": [2.71, 8.03, 6.5], "N56": [2.49, 7.31, 3.38], "N57": [9.31, 8.7, 5.09], "N58": [7.06, 0.17, 6.4], "N59": [6.74, 4.03, 8.42], "N60": [4.36, 10.44, 5.41], "N61": [8.26, 3.55, 3.0], "N62": [5.06, 2.73, 6.18], "N63": [-0.16, 6.99, 7.38], "N64": [7.04, 9.61, 3.5], "O65": [1.22, 4.16, 7.43], "O66": [0.57, 9.86, 6.54], "O67": [10.7, 7.27, 2.91], "O68": [7.95, 6.73, 3.15], "O69": [5.43, 3.91, 3.37], "O70": [5.04, 6.16, 9.61], "O71": [2.9, 0.61, 7.28], "O72": [1.05, 7.47, 0.61], "O73": [1.55, 9.93, 4.37], "O74": [9.31, 0.78, 4.34], "O75": [8.66, 2.04, 8.21], "O76": [3.65, 3.57, 8.73], "O77": [5.44, 7.45, 3.58], "O78": [5.31, 1.39, 8.89], "O79": [1.87, 5.15, 10.28], "O80": [1.11, 5.73, 5.05], "O81": [7.54, -0.07, 9.43], "O82": [1.16, 2.73, -0.46], "O83": [10.95, 5.01, 1.82], "O84": [4.59, 2.29, 1.76], "O85": [6.26, 1.41, 3.76], "O86": [10.7, 2.56, 2.94], "O87": [9.31, 8.52, 0.47], "O88": [3.93, 10.11, 2.73], "O89": [5.23, 6.51, 7.14], "O90": [6.66, 5.3, 5.25], "O91": [7.48, 5.35, 0.52], "O92": [7.72, 6.85, 8.64], "O93": [2.14, 1.5, 2.04], "O94": [9.98, 9.72, 2.68], "O95": [10.52, 3.32, 5.43], "O96": [9.37, 5.64, 4.89], "O97": [2.41, 4.09, 3.03], "O98": [6.35, 8.34, 5.93], "O99": [9.41, 3.28, 0.08], "O100": [9.66, 6.06, 9.97], "O101": [9.35, 4.68, 7.42], "O102": [9.41, 9.77, 7.85], "O103": [1.44, 9.54, 1.67], "O104": [2.12, 2.13, 5.17], "O105": [2.76, 6.8, 8.72], "O106": [6.78, 2.63, 0.64], "O107": [5.39, 10.5, 0.67], "O108": [8.13, 0.56, 1.3], "O109": [7.92, 2.83, 5.64], "O110": [3.71, 8.1, 0.36], "O111": [0.3, 1.59, 7.77], "O112": [1.25, 9.09, 8.89], "Na113": [0.38, 3.15, 1.07]}}, "gap_in_hse06_ev": 4.77, "gap_in_r2scan_ev": 3.84, "levels": [{"charges": "+1/0", "above_valence_edge_in_hse06_ev": 4.73, "below_conduction_edge_in_hse06_ev": 0.03, "above_valence_edge_in_r2scan_ev": 3.97, "notes_on_hse06": ["Here a carrier lies mainly on the film's atoms beyond the defect's first neighbours at charge 0, in a trap that the film has anyway or that the defect made."]}], "states_in_hse06": [{"charge": "+1", "unpaired_electrons": 0, "lowest_of_the_charges_tried_at_fermi_levels": "below 4.73 eV", "formation_energy_in_r2scan_ev": -2.35, "correction_included_in_hse06_ev": 0.33, "bonds_of_the_added_Na": "O at 2.13, O at 2.18, O at 2.29, O at 2.59, N at 2.60, O at 2.67 Å", "other_minima": [{"uncorrected_energy_over_this_in_hse06_ev": 0.13, "unpaired_electrons": 0}], "unpaired_electrons_tried_in_either_method": [0], "starts": {"HSE06": 2, "r²SCAN": 10}, "largest_force_ev_per_angstrom": 0.009, "relaxed_positions_of_atoms_that_moved_over_0.15_angstrom": {"Al44": [5.14, 2.95, 7.96], "Al48": [3.96, 3.91, 2.46], "O70": [5.01, 6.0, 9.67], "O76": [3.6, 3.5, 8.54], "Na113": [4.76, 3.54, -0.03]}}, {"charge": "0", "unpaired_electrons": 1, "carriers": "some trapped elsewhere in the film", "lowest_of_the_charges_tried_at_fermi_levels": "above 4.73 eV", "formation_energy_in_r2scan_ev": 1.62, "bonds_of_the_added_Na": "O at 2.13, O at 2.16, O at 2.32, N at 2.52, O at 2.56, O at 2.71 Å", "atoms_with_most_spin": [{"atom": "Al42", "spin": 0.2, "from_the_added_atom_angstrom": 5.3, "bonds": "O at 1.85, N at 1.91, N at 1.91, O at 1.92 Å"}, {"atom": "Al48", "spin": 0.14, "from_the_added_atom_angstrom": 2.7, "bonds": "O at 1.78, O at 1.80, O at 1.83, N at 1.95 Å"}], "other_minima": [{"uncorrected_energy_over_this_in_hse06_ev": 0.32, "unpaired_electrons": 1}], "unpaired_electrons_tried_in_either_method": [1], "starts": {"HSE06": 3, "r²SCAN": 23}, "largest_force_ev_per_angstrom": 0.032, "relaxed_positions_of_atoms_that_moved_over_0.15_angstrom": {"Al42": [3.67, 1.54, 5.69], "Al44": [5.14, 2.95, 7.98], "Al48": [3.95, 3.85, 2.57], "O69": [5.59, 3.98, 3.38], "O70": [5.0, 6.01, 9.68], "O76": [3.61, 3.52, 8.57], "O97": [2.28, 4.2, 3.07], "O104": [1.97, 2.08, 5.2], "Na113": [4.75, 3.58, 0.01]}}]}